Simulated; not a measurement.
{"formula": "ScMnCu4", "space_group": "F-43m", "property": "plasma frequency and Fermi velocity", "method": {"name": "r²SCAN", "program": "The DFT code and BoltzTraP2 26.3.1", "known_error": "In our tests on 28 metals, its plasma frequencies missed the measured ones by 13% in the median and were mostly too high, most of all in the magnets Fe and FeSn, at 1.7 and 2.6 times the measured."}, "notes": ["BoltzTraP2 interpolated the bands from 1330 irreducible k-points. The sums over the Fermi surface are at 300 K, without spin–orbit coupling. The plasma frequency is Drude's, unscreened. All electrons are taken to have one mean free path λ, which isn't calculated. Correlations that make electrons heavier are left out.", "These are the figures of the magnetic order that is given, and can change much with that order.", "The remaining notes are on the crystal's structure and ground state.", "r²SCAN can give a metal moments that are too large, or that the real one lacks, and can choose the wrong order."], "structure": {"cell": {"a": 6.923}, "sites": [["Sc", "4a", 0, 0, 0], ["Mn", "4c", 0.25, 0.25, 0.25], ["Cu", "16e", 0.6244, 0.6244, 0.6244]], "relaxed_in": "r²SCAN", "starting_structure": "a calculated one from the Alexandria database"}, "values": {"plasma_frequency_eV": 5.03, "rms_fermi_velocity_1e5_m_per_s": 5.03, "resistivity_times_mean_free_path_1e-16_ohm_m2": 10.2, "spin_polarisation_of_current_percent": -23}, "ground_state": {"method": "r²SCAN", "program": "dft", "energy_above_hull_meV_per_atom": 19, "magnetic_order": "ferromagnetic"}, "notes_on_the_results": {"notes": ["The mean plasma frequency is 3.11 eV for the majority spin and 3.95 eV for the minority spin, which add in squares. In these sums the two spins have 0.15 and 0.38 states per eV and atom, with root-mean-square velocities of 5.86 and 4.67 × 10⁵ m/s. With one relaxation time, the current's spin polarisation is 23%, in favour of the minority spin."]}, "run_times": {"this_property": ["r²SCAN single point with band energies, 2 runs (6 atoms, 12×12×12 k-mesh, spin-polarised): 40 s (bands at 45 k-points) and 60 s (bands at 104 k-points) on 4 vCPUs (Intel Xeon).", "r²SCAN single point with band energies, 8 runs (6 atoms, 12×12×12 k-mesh, spin-polarised): from 12 s to 36 s (both of those: bands at 320 k-points) on 16 vCPUs, summing to 3.3 min.", "BoltzTraP2, band interpolation and Boltzmann transport, 5 runs (6 atoms, 8 bands): from 8 s (45 irreducible k-points) to 32 s (1,330 irreducible k-points) on 4 vCPUs (AMD EPYC), summing to 76 s.", "Together these used 64 vCPU-minutes."]}}